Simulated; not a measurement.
{"formula": "Y2Cu4InGe3", "space_group": "P-4m2", "property": "plasma frequency and Fermi velocity", "method": {"name": "r²SCAN", "program": "The DFT code and BoltzTraP2 26.3.1", "known_error": "In our tests on 28 metals, its plasma frequencies missed the measured ones by 13% in the median and were mostly too high, most of all in the magnets Fe and FeSn, at 1.7 and 2.6 times the measured."}, "notes": ["BoltzTraP2 interpolated the bands from 288 irreducible k-points. The sums over the Fermi surface are at 300 K, without spin–orbit coupling. The plasma frequency is Drude's, unscreened. All electrons are taken to have one mean free path λ, which isn't calculated. Correlations that make electrons heavier are left out."], "values": {"plasma_frequency_eV": 4.57, "rms_fermi_velocity_1e5_m_per_s": 6.83, "resistivity_times_mean_free_path_1e-16_ohm_m2": 17.1, "lowest_plasma_frequency_eV": 3.6, "highest_plasma_frequency_eV": 4.98, "resistivity_times_mean_free_path_along_best_axis_1e-16_ohm_m2": 14.5, "resistivity_times_mean_free_path_along_worst_axis_1e-16_ohm_m2": 26.5}, "structure": {"cell": {"a": 4.073, "c": 10.514}, "sites": [["Y", "2g", 0, 0.5, 0.2309], ["Cu", "1a", 0, 0, 0], ["Cu", "1b", 0.5, 0.5, 0], ["Cu", "2g", 0, 0.5, 0.649], ["In", "1c", 0.5, 0.5, 0.5], ["Ge", "1d", 0, 0, 0.5], ["Ge", "2g", 0, 0.5, 0.8711]], "relaxed_in": "r²SCAN", "starting_structure": "a calculated one from the Alexandria database"}, "ground_state": {"method": "r²SCAN", "program": "dft", "energy_above_hull_meV_per_atom": 41, "magnetic_order": "none"}, "notes_on_the_results": {"notes": ["The plasma frequency is 4.98 eV in the ab plane and 3.60 along c, with a root mean square of 4.57. On their own k-mesh, these sums have 0.30 states per eV and atom at the Fermi level.", "The resistivity times λ is 14.5 × 10⁻¹⁶ Ω m² in the ab plane and 26.5 along c, with a harmonic mean of 17.1."]}, "run_times": {"this_property": ["r²SCAN single point with band energies (10 atoms, 256 k-points, bands at 50 k-points): 24 s on 4 vCPUs (AMD EPYC).", "r²SCAN single point with band energies, 4 runs (10 atoms, 256 k-points): from 12 s (bands at 126 k-points) to 37 s (bands at 320 k-points) on 16 vCPUs (AMD EPYC), summing to 97 s.", "BoltzTraP2, band interpolation and Boltzmann transport, 3 runs (10 atoms, 5 bands): from 7 s (50 irreducible k-points) to 7 s (288 irreducible k-points) on 4 vCPUs (Intel Xeon), summing to 21 s.", "Together these used 29 vCPU-minutes."]}}